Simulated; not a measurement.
{"formula": "Rb2LiGeBr5", "space_group": "Cmc2_1", "property": "effective masses", "method": {"name": "r²SCAN+rVV10 without spin–orbit coupling or phonons, as the bare bands' conductivity masses, averaged over each edge's carriers at 300 K", "program": "The DFT code and BoltzTraP2 26.3.1", "known_error": "In our tests against HSE06 with spin–orbit coupling, r²SCAN's mean masses were 8% off for the electrons of 12 semiconductors and 13% off for the holes of nine, which were mostly too light."}, "notes": ["A carrier's mass is the harmonic mean over directions.", "The distance to the next band is the least at one k-point, among the states within 0.1 eV of the edge.", "Values are capped at 50 mₑ. A heavier mass is only rough, and the interpolation's noise can make it far too light.", "Coordinates of k are in the reciprocal axes of the conventional cell.", "The remaining notes are on the crystal's structure and ground state.", "The gap of a halide in r²SCAN+rVV10 is typically 25 to 35% too narrow, by our tests."], "values": {"electron_mass_mₑ": 0.72, "electron_masses_by_direction_mₑ": {"along a": 0.28, "along c": 1.9, "along b": "over 50"}, "electron_density_of_states_mass_mₑ": 1.8, "effective_density_of_conduction_states_at_300_K_per_cm3": 6e+19, "conduction_bottom_at": "zone-boundary point k = (0, 1, 0)", "distance_to_the_next_conduction_band_eV": 0.03, "hole_mass_mₑ": 1.5, "hole_masses_by_direction_mₑ": {"along a": 0.95, "along c": 1.7, "along b": 2.8}, "hole_density_of_states_mass_mₑ": 2.2, "effective_density_of_valence_states_at_300_K_per_cm3": 8.4e+19, "valence_top_at": "near k = (0.29, 0.98, 0)", "distance_to_the_next_valence_band_eV": 0.05}, "structure": {"cell": {"a": 4.297, "b": 19.478, "c": 13.543}, "sites": [["Rb", "4a", 0, 0.1026, 0], ["Rb", "4a", 0, 0.1283, 0.3843], ["Li", "4a", 0, 0.4362, 0.2302], ["Ge", "4a", 0, 0.2133, 0.6672], ["Br", "4a", 0, 0.0588, 0.634], ["Br", "4a", 0, 0.2775, 0.0301], ["Br", "4a", 0, 0.3071, 0.3076], ["Br", "4a", 0, 0.3461, 0.6878], ["Br", "4a", 0, 0.4994, 0.3853]], "relaxed_in": "r²SCAN+rVV10", "starting_structure": "a calculated one from the Alexandria database"}, "ground_state": {"method": "r²SCAN+rVV10", "program": "dft", "energy_above_hull_meV_per_atom": 26, "magnetic_order": "none"}, "notes_on_the_results": {"notes": ["Electrons, whose edge lies at the zone-boundary point k = (0, 1, 0): 0.28 mₑ along a, 1.87 along c and 81 along b, with a harmonic mean of 0.72. Their density-of-states mass, with all bands and valleys, is 1.78 mₑ. At the edge's own wavevector, the next band lies 0.22 eV higher. Among the states within 0.1 eV of the edge, that vertical distance falls to about 0.03 eV."]}, "run_times": {"this_property": ["r²SCAN+rVV10 single point with band energies, 6 runs (18 atoms, 20 k-points): from 17 s (bands at 28 k-points) to 2.2 min (bands at 320 k-points) on 16 vCPUs (Intel Xeon), summing to 6.7 min.", "r²SCAN+rVV10 single point with band energies (18 atoms, 20 k-points, bands at 1 k-point): 28 s on 4 vCPUs (Intel Xeon).", "BoltzTraP2, band interpolation and Boltzmann transport (18 atoms, 4 bands, 539 irreducible k-points): 10 s on 4 vCPUs (Intel Xeon).", "Together these used 1.8 vCPU-hours."]}}